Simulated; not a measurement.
{"formula": "Ca2AgGe2", "space_group": "C2/m", "property": "Bader charges", "method": {"name": "r²SCAN, with Bader's analysis of the density", "program": "our DFT code", "known_error": "In our tests on over 100 crystals, our DFT code's and VASP's mean charges of an element differed by 0.01 e in the median, and by about 0.3 e at most, in perchlorates, where our DFT code's match a calculation with all the electrons."}, "notes": ["Sites are numbered by element in the order of the structure's list, and are given only where an element's atoms differ by 0.05 e or more.", "A Bader charge is not an oxidation state: in a salt it's usually smaller, and in an alloy it also counts how the atoms share the space.", "Our own script averages the atoms' charges, and gives any maximum of the density on a bond between two like atoms of a non-metal or metalloid to those atoms.", "Electrons between the atoms, as in an electride, count as an atom's unless the density has a maximum there."], "structure": {"cell": {"a": 10.843, "b": 4.482, "c": 10.698, "beta": 118.26}, "sites": [["Ca", "4i", 0.016, 0, 0.3299], ["Ca", "4i", 0.1864, 0, 0.1055], ["Ag", "4i", 0.2727, 0, 0.6515], ["Ge", "4i", 0.3699, 0, 0.437], ["Ge", "4i", 0.4803, 0, 0.1091]], "relaxed_in": "r²SCAN", "starting_structure": "a calculated one from the Alexandria database"}, "values": {"mean_charges_e": {"Ca": 1.38, "Ag": -0.59, "Ge": -1.08}, "charges_of_unlike_sites_e": {"Ge1": -0.75, "Ge2": -1.41}, "mean_basin_volumes_Å3": {"Ca": 14.7, "Ag": 24.7, "Ge": 30.2}}, "ground_state": {"method": "r²SCAN", "program": "our DFT code", "energy_above_hull_meV_per_atom": 9, "magnetic_order": "none"}, "run_times": {"this_property": ["Our DFT code, r²SCAN single point with Bader charges (10 atoms, 450 k-points): 18 s on 16 vCPUs (AMD EPYC)."]}}